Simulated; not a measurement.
{"formula": "Ag10Si4O13", "space_group": "P-1", "property": "point defect", "of": {"defect": "P on Si's site", "site": ["Si", "2i", 0.0716, 0.966, 0.2499]}, "method": {"name": "DD-RSH-CAM supercell at one k-point, with the atoms held where r²SCAN left them after a search in PBEsol, and corrected for its size", "program": "VASP 6.6.1, with our DFT code for the band gap and the permittivities, and pydefect 0.10.1 for the correction", "known_error": "Seventeen donors' levels were 0.19 eV from measured ones on average, but the six deeper than 0.1 eV were 0.4 off and the worst 1.7."}, "notes": ["Only the nearest neighbours are listed, so longer bonds may be left out.", "The remaining notes are on the crystal's structure and ground state.", "r²SCAN puts Cu's and Ag's filled d levels too high, so such a compound's gap is typically 0.8 to 1.5 eV too narrow, and can close."], "caution": "Some of these results are doubtful; see the notes after them.", "structure": {"cell": {"a": 7.996, "b": 9.211, "c": 11.367, "alpha": 112.49, "beta": 98.25, "gamma": 101.56}, "sites": [["Ag", "2i", 0.0114, 0.1968, 0.076], ["Ag", "2i", 0.1231, 0.5983, 0.1341], ["Ag", "2i", 0.1678, 0.7192, 0.4202], ["Ag", "2i", 0.1539, 0.4058, 0.4205], ["Ag", "2i", 0.2131, 0.1654, 0.5626], ["Ag", "2i", 0.3208, 0.3695, 0.9295], ["Ag", "2i", 0.3049, 0.0693, 0.0606], ["Ag", "2i", 0.3836, 0.7673, 0.0431], ["Ag", "2i", 0.4269, 0.8691, 0.3282], ["Ag", "2i", 0.4297, 0.267, 0.4076], ["Si", "2i", 0.0716, 0.966, 0.2499], ["Si", "2i", 0.2159, 0.577, 0.7451], ["Si", "2i", 0.2637, 0.9106, 0.7344], ["Si", "2i", 0.4464, 0.5118, 0.2511], ["O", "2i", 0.0158, 0.791, 0.1226], ["O", "2i", 0.1093, -0.005, 0.7082], ["O", "2i", 0.1154, 0.4093, 0.6166], ["O", "2i", 0.1572, 0.7287, 0.7216], ["O", "2i", 0.1691, 0.5797, 0.8793], ["O", "2i", 0.1768, 0.1185, 0.2231], ["O", "2i", 0.1893, 0.9588, 0.376], ["O", "2i", 0.2745, 0.4215, 0.1271], ["O", "2i", 0.3675, 0.8872, 0.6208], ["O", "2i", 0.3894, 0.5578, 0.3892], ["O", "2i", 0.3914, 0.0143, 0.8809], ["O", "2i", 0.4311, 0.6176, 0.7606], ["O", "2i", 0.4318, 0.3268, 0.7556]], "relaxed_in": "r²SCAN", "starting_structure": "a measured one from the Crystallography Open Database"}, "values": {"host_band_gap_eV": 2.62, "stable_charges": [1, 0], "transition_levels": [{"charges": "+1/0", "above_valence_band_eV": 2.57, "below_conduction_band_eV": 0.05, "kind": "shallow donor"}]}, "ground_state": {"method": "r²SCAN", "program": "our DFT code", "energy_above_hull_meV_per_atom": 23, "magnetic_order": "none"}, "notes_on_the_results": {"notes": ["Charges from +1 to −1 were calculated, in a supercell of 108 atoms whose images lie 10.9 Å apart. There, at one mean-value k-point, away from Γ, VASP relaxed 13 defect structures with PBEsol, and then, with r²SCAN, the best at each charge that the defect held. A relaxation stops, often at its first step in the second functional, once it is predicted to gain under 4 meV more in the first or 8 meV in the second, and that gain is counted. One that runs out of steps may have up to 50 meV left. The size correction (after Kumagai and Oba) uses a static permittivity of 9.8 to 15.2 by axis. Of three sites it is on the one that is lowest at a charge of +1, by 0.20 and 0.24 eV in PBEsol. Its other charges were started only there, and on another site its levels may differ. Of the four sites that Si has, only three were calculated.", "VASP then ran DD-RSH-CAM on three of the defect's structures and on the perfect cell, with the atoms held. Those are the states that were stable in r²SCAN or might become so, and the hybrid hasn't tested any other charge. The valence-band top is the perfect cell's highest level, moved by r²SCAN's step from its k-point to the true top, and the gap of 2.6 eV is DD-RSH-CAM's by our DFT code. DD-RSH-CAM's share of exact exchange falls from 100% at short range to 22% at long range, which is the inverse of the crystal's electronic permittivity, and is half way between at 0.3 Å.", "As the Fermi level rises through the gap, the defect's charge goes from +1 to 0. (+1/0) is shallow: no deeper state of its electron was found, and a hydrogen-like model with a calculated band mass of 0.52 free-electron masses binds it by roughly 0.052 eV. No negative state was found to be stable in the gap (though the crossing (+1/−1) lies only 0.12 eV inside the conduction band).", "Counting from the valence-band top, the study from r²SCAN's energies, in HSE06's gap of 1.6 eV, has (+1/0) shallow, about 0.052 eV from the conduction-band bottom by a hydrogen-like model.", "At a charge of +1, it has 4 O at 1.53 to 1.57 Å, where Si had 4 O at 1.62 to 1.65 Å.", "In DD-RSH-CAM some of the charge is in a band at a charge of 0, so that state is left out.", "At a charge of −1 the extra electrons spread widely from each of the search's usual starting structures that settled in PBEsol, whose conduction band lies too low. So four distorted starting structures were relaxed again at a k-point where that band lies 0.38 eV higher. The lowest structure that kept those electrons localised wasn't the best at that charge back at the usual k-point. A DX centre isn't ruled out.", "These further numbers aren't settled. A state at a charge of 0 isn't counted, since some of the charge is in a band. If it is counted, then by DD-RSH-CAM's own states, at +1, 0 and −1, (+1/0) lies 0.13 eV inside the conduction band. The energy of so spread an electron depends on the cell. At its one k-point, the perfect crystal's lowest empty level lies 0.56 eV above the conduction-band bottom, and the electron gains up to 0.34 eV by exchange with itself.", "A shallow level's depth isn't the hybrid's own, since the model takes its mass and permittivity from the study in r²SCAN. In our tests on nine oxides of Zn, Cd or main-group metals, DD-RSH-CAM's gap was always wider than the measured one, by 0.7 eV on average. So this gap may be too wide, and levels may lie nearer one edge or both than is given.", "The remaining notes are on the crystal's structure and ground state.", "The crystal's relaxation moved far from the starting structure."]}, "run_times": {"this_property": ["Our DFT code, r²SCAN DFPT permittivity and Born charges with their ground state (54 atoms, 60 k-points, further k-points of its own for the field's response): 20 min on 16 vCPUs (AMD EPYC).", "Our DFT code, RPA@r²SCAN dielectric matrix at one q-point with its ground state (54 atoms, 1 k-point, 3,066 empty bands, 100 eV screening cutoff): 3.2 min on 16 vCPUs (AMD EPYC).", "Our DFT code, DD-RSH-CAM single point (54 atoms, 12 k-points): 8.0 min on 32 vCPUs (AMD EPYC).", "Our DFT code, DD-RSH-CAM's screened stand-in single point with band energies (54 atoms, 12 k-points, bands at 1 k-point): 10 min on 32 vCPUs (AMD EPYC).", "Our DFT code, r²SCAN single point (54 atoms, 18 k-points): 15 s on 16 vCPUs (AMD EPYC).", "Our DFT code, HSE06 single point with band energies (54 atoms, 12 k-points, bands at 1 k-point): 7.5 min on 32 vCPUs (AMD EPYC).", "Our DFT code, r²SCAN single point with band energies (54 atoms, 36 k-points, bands at 4 k-points): 28 s on 16 vCPUs (AMD EPYC).", "Our DFT code, r²SCAN DFPT Γ-point phonons, permittivity and Born charges with their ground state (54 atoms, 60 k-points, further k-points of its own for the field's response): 61 min on 16 vCPUs (AMD EPYC).", "pydefect, finite-size charge corrections, 15 runs: 2 to 4 s each on 4 vCPUs (Intel Xeon), summing to 33 s.", "Its runs, timed or not, include those on the perfect crystal, and the semilocal search for the defect's structures."]}}